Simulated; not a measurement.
{"formula": "Ba(OH)I", "space_group": "Pnma", "property": "point defect", "of": {"defect": "O vacancy"}, "method": {"name": "HSE06 supercell at one k-point, with the atoms held where r²SCAN+rVV10 left them after a search in PBEsol, and corrected for its size", "program": "VASP 6.6.1, with our DFT code for the band gap and the permittivities, and pydefect 0.10.1 for the correction", "known_error": "Seven anion vacancies' levels were 0.5 eV from measured ones on average."}, "notes": ["Charges from +2 to −2 were calculated, in a supercell of 64 atoms whose images lie 12.0 Å apart. There, at one mean-value k-point, away from Γ, VASP relaxed eleven defect structures with PBEsol, and then, with r²SCAN+rVV10, the best at each charge that the defect held. A relaxation stops, often at its first step in the second functional, once it is predicted to gain under 4 meV more in the first or 8 meV in the second, and that gain is counted. One that runs out of steps may have up to 50 meV left. The size correction (after Kumagai and Oba) uses a static permittivity of 7.2 to 9.9 by axis.", "The remaining notes are on the crystal's structure and ground state.", "The gap in r²SCAN+rVV10 is typically 20 to 30% too narrow, by our tests.", "With spin–orbit coupling a gap in r²SCAN+rVV10 is usually too narrow, so it needn't be nearer the real one than the gap without."], "caution": "Some of these results are doubtful; see the notes after them.", "values": {"host_band_gap_eV": 5.27, "stable_charges": [2, 0], "transition_levels": [{"charges": "+2/0", "above_valence_band_eV": 1.53, "below_conduction_band_eV": 3.75}]}, "structure": {"cell": {"a": 7.981, "b": 4.481, "c": 11.002}, "sites": [["Ba", "4c", 0.1884, 0.25, 0.0813], ["O", "4c", 0.3676, 0.25, 0.4646], ["H", "4c", 0.285, 0.25, 0.4005], ["I", "4c", 0.4695, 0.25, 0.8195]], "relaxed_in": "r²SCAN+rVV10", "starting_structure": "a calculated one from the Materials Project"}, "ground_state": {"method": "r²SCAN+rVV10", "program": "our DFT code", "energy_above_hull_meV_per_atom": 0, "magnetic_order": "none"}, "notes_on_the_results": {"notes": ["VASP then ran HSE06 on four of the defect's structures and on the perfect cell, with the atoms held. Those are the states that were stable in r²SCAN or might become so, and the hybrid hasn't tested any other charge. The valence-band top is the perfect cell's highest level, moved by r²SCAN's step from its k-point to the true top, and the gap of 5.3 eV is HSE06's by our DFT code. These values leave out spin–orbit coupling, which narrows the ground state's gap by 0.28 eV.", "As the Fermi level rises through the gap, the defect's charge goes from +2 to 0. (+2/0) lies 1.53 eV above the valence-band top and 3.75 eV below the conduction-band bottom. It takes more than one electron at once (negative U), and there the charge +1 lies 0.71 eV higher. No negative state was found to be stable in the gap (though the crossing (0/−1) lies only 0.35 eV inside the conduction band).", "Counting from the valence-band top, the study from r²SCAN+rVV10's energies, in the same gap, has (+2/0) at 1.43 eV.", "At a charge of +2, one H atom nearby moves 2.1 Å away from the site, and then has 2 I at 1.92 Å. At a charge of 0, one H atom nearby moves 1.0 Å, into the empty site, and then has 3 Ba at 2.55 to 2.66 Å.", "At a charge of 0 it has in effect become H on O's site beside a vacancy of H. No barrier to that change was calculated, so a plain vacancy may persist, with other levels. Only the nearest neighbours are listed, so longer bonds may be left out.", "HSE06 often makes so wide a gap too narrow, by a few tenths of an eV or, in the widest, by over 2 eV, so levels may lie further from one edge or both than is given, and one just inside the true gap may be missed."]}, "run_times": {"this_property": ["Our DFT code, r²SCAN single point, 2 runs (16 atoms): 10 s (30 k-points) and 23 s (108 k-points) on 4 vCPUs (AMD EPYC).", "Our DFT code, r²SCAN single point with band energies (16 atoms, 30 k-points, bands at 66 k-points): 23 s on 16 vCPUs (Intel Xeon).", "Our DFT code, r²SCAN single point with band energies, 2 runs (16 atoms, 30 k-points): 13 s (bands at 6 k-points) and 14 s (bands at 9 k-points) on 4 vCPUs (AMD EPYC).", "Our DFT code, HSE06 single point with band energies (16 atoms, 20 k-points, bands at 2 k-points): 66 s on 16 vCPUs (AMD EPYC).", "Our DFT code, r²SCAN single point with band energies (16 atoms, 72 k-points, bands at 4 k-points): 18 s on 4 vCPUs (Intel Xeon).", "Our DFT code, r²SCAN DFPT Γ-point phonons, permittivity and Born charges with their ground state (16 atoms, 30 k-points, further k-points of its own for the field's response): 44 s on 16 vCPUs (AMD EPYC).", "pydefect, finite-size charge corrections, 16 runs: 2 to 4 s each on 4 vCPUs, summing to 42 s.", "Its runs, timed or not, include those on the perfect crystal, and the semilocal search for the defect's structures."]}}